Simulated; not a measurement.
{"formula": "Ca5As4", "space_group": "Cmce", "property": "Seebeck coefficient against doping and temperature", "of": {"carriers": "holes"}, "method": {"name": "Boltzmann equation at a constant relaxation time, on HSE06's bands with spin–orbit coupling, as our own script fitted them to its levels and r²SCAN's", "program": "The DFT code and BoltzTraP2 26.3.1", "known_error": "In our tests on 16 doped crystals with gaps under 1 eV in r²SCAN, it missed 66 measured coefficients by 20 μV/K in the median, and nine in ten by under 70."}, "notes": ["BoltzTraP2 interpolated the bands from 433 k-points that symmetry leaves distinct, and misses further points near the edges by about 2 meV.", "Each mass is that of one parabolic band with as many holes and the same conductivity or Seebeck coefficient. Those are of the holes alone, and count the undoped crystal's own among them.", "While one sign of carrier conducts, the coefficient depends on how the relaxation time changes with energy, and not on its length. The second set of values has scattering in proportion to the density of states, which in doped crystals missed measurements by more, nearly always falling short, and sometimes had the wrong sign.", "The highest power factor is sought among the dopings of 10¹⁷ to 10²¹ per cm³ that give the coefficient the carriers' own sign, and leave the Fermi level within 0.5 eV of the gap.", "Doping only moves the Fermi level in the static crystal's bands, which is crude at 10²¹ per cm³. Phonon drag and polarons are left out, and whether the crystal can be so doped or so heated isn't calculated."], "caution": "Some of these results are doubtful; see the notes after them.", "structure": {"cell": {"a": 15.214, "b": 7.676, "c": 7.705}, "sites": [["Ca", "4a", 0, 0, 0], ["Ca", "16g", 0.1469, 0.1686, 0.3364], ["As", "8d", 0.1971, 0, 0], ["As", "8f", 0, 0.1155, 0.6155]], "relaxed_in": "r²SCAN+rVV10", "starting_structure": "a calculated one from the Open Quantum Materials Database"}, "values": {"net_doping_per_cm3": [1e+18, 1e+19, 1e+20, 1e+21], "seebeck_coefficient_microvolt_per_K": {"300 K": [453, 259, 94, 29], "600 K": [534, 346, 163, 56], "900 K": [51, 361, 217, 81]}, "seebeck_coefficient_with_scattering_by_density_of_states_microvolt_per_K": {"300 K": [400, 210, 55, -11], "600 K": [482, 287, 103, -13], "900 K": [365, 328, 145, -3]}, "seebeck_coefficient_by_axis_microvolt_per_K": {"a": {"300 K": [450, 257, 82, 157], "600 K": [516, 320, 125, 154], "900 K": [428, 373, 192, 163]}, "b": {"300 K": [454, 260, 94, 29], "600 K": [533, 347, 164, 53], "900 K": [-18, 351, 217, 77]}, "c": {"300 K": [453, 259, 96, 26], "600 K": [537, 350, 168, 51], "900 K": [68, 366, 220, 75]}}, "conductivity_over_relaxation_time_1e18_per_ohm_m_s": {"300 K": [0.046, 0.46, 4.3, 21], "600 K": [0.041, 0.4, 3.7, 20], "900 K": [0.13, 0.35, 3.1, 18]}, "conductivity_over_relaxation_time_by_axis_1e18_per_ohm_m_s": {"a": {"300 K": [0.013, 0.13, 1.2, 1.2], "600 K": [0.011, 0.11, 0.89, 2.5], "900 K": [0.02, 0.078, 0.65, 3.2]}, "b": {"300 K": [0.051, 0.51, 4.8, 25], "600 K": [0.046, 0.45, 4.2, 23], "900 K": [0.16, 0.4, 3.5, 21]}, "c": {"300 K": [0.074, 0.73, 6.8, 38], "600 K": [0.067, 0.65, 6.1, 35], "900 K": [0.21, 0.58, 5.1, 31]}}, "undoped_seebeck_coefficient_microvolt_per_K": {"600 K": -41, "900 K": -85}, "undoped_seebeck_coefficient_with_scattering_by_density_of_states_microvolt_per_K": {"600 K": 577, "900 K": 333}, "undoped_seebeck_coefficient_by_axis_microvolt_per_K": {"a": {"600 K": 563, "900 K": 407}, "b": {"600 K": -134, "900 K": -157}, "c": {"600 K": -29, "900 K": -67}}, "undoped_conductivity_over_relaxation_time_1e18_per_ohm_m_s": {"600 K": 0.006, "900 K": 0.13}, "undoped_conductivity_over_relaxation_time_by_axis_1e18_per_ohm_m_s": {"a": {"600 K": 0.00094, "900 K": 0.016}, "b": {"600 K": 0.0074, "900 K": 0.16}, "c": {"600 K": 0.0096, "900 K": 0.21}}, "undoped_carriers_of_each_sign_per_cm3": {"600 K": 7.8e+16, "900 K": 1.9e+18}, "fermi_level_below_the_valence_band_top_eV": {"300 K": [-0.07, -0.01, 0.1, 0.35], "600 K": [-0.2, -0.08, 0.07, 0.33], "900 K": [-0.29, -0.18, 0.02, 0.29]}, "conductivity_mass_in_electron_masses": {"300 K": [0.61, 0.62, 0.66, 1.3], "600 K": [0.69, 0.7, 0.76, 1.4], "900 K": [0.84, 0.85, 0.92, 1.6]}, "seebeck_mass_in_electron_masses": {"300 K": [0.73, 0.73, 0.72, 0.98], "600 K": [0.74, 0.74, 0.74, 0.95], "900 K": [0.78, 0.78, 0.8, 0.94]}, "highest_power_factor_over_relaxation_time_1e10_W_per_m_K2_s": {"300 K": 4.2, "600 K": 9.9, "900 K": 16}, "doping_at_that_power_factor_per_cm3": {"300 K": 5e+19, "600 K": 1e+20, "900 K": 2e+20}, "seebeck_coefficient_at_that_power_factor_microvolt_per_K": {"300 K": 139, "600 K": 152, "900 K": 157}, "gap_of_these_bands_eV": 0.8}, "ground_state": {"method": "r²SCAN+rVV10", "program": "dft", "energy_above_hull_meV_per_atom": 0, "magnetic_order": "none"}, "notes_on_the_results": {"notes": ["The bands are r²SCAN's, corrected by a fit to HSE06's own levels at 38 k-points. Near the edges the fit misses a point that is left out of it by about 5 meV, on average.", "The bands have a gap of 0.80 eV, against a gap of 0.48 eV in r²SCAN with spin–orbit coupling.", "Within 0.3 eV of their top, the valence bands have maxima at the zone-boundary point k = (1, 0, 0) (one valley). Here k is in the reciprocal axes of the conventional cell. Valleys with a barrier of under 15 meV between them count as one.", "The undoped crystal's own electrons and holes change the coefficient by 10 μV/K or more up to 10¹⁹ per cm³ at 900 K, and the second set's often at heavier doping and lower temperature too. Those values hang on the gap, and on giving electrons and holes the same relaxation time.", "The undoped values hang on the gap, and the coefficient above all on the assumption that electrons and holes have the same relaxation time. At 600 and 900 K the two sets disagree even in its sign, so the bands alone don't settle it. At 600 K they hold only for a perfect crystal, since a real one's defects can outnumber so few carriers. At 300 K the gap is too wide for the sums to give them.", "The values without an axis are for grains of all orientations side by side. It can conduct under 5% as well along a as it does at best, so the coefficient there is of little use, and a few carriers of the other sign can set it.", "The remaining notes are on the crystal's structure and ground state.", "In r²SCAN+rVV10, a gap as narrow as this crystal's is often half the real one, or less."]}, "run_times": {"this_property": ["r²SCAN single point, 2 runs (18 atoms): 11 s (3×3×3 k-mesh) and 23 s (90 k-points) on 4 vCPUs (AMD EPYC).", "r²SCAN single point with band energies, 3 runs (18 atoms, 48 k-points): from 14 s (bands at 33 k-points) to 21 s (bands at 78 k-points) on 16 vCPUs (AMD EPYC), summing to 52 s.", "r²SCAN single point with band energies, 2 runs (18 atoms, 48 k-points): 21 s (bands at 7 k-points) and 24 s (bands at 12 k-points) on 4 vCPUs (AMD EPYC).", "r²SCAN+SOC single point with band energies, 12 runs (18 atoms, 48 k-points): from 30 s (bands at 7 k-points) to 2.1 min (bands at 65 k-points) on 16 vCPUs (Intel Xeon), summing to 17 min.", "Gaussian-process model of a hybrid's correction to the bands, 3 runs: 3 s each on 4 vCPUs (AMD EPYC), summing to 9 s.", "HSE06+SOC single point with band energies, 5 runs (18 atoms, 3×3×3 k-mesh, bands at 6 k-points, light settings): 2.6 to 8.1 min each on 16 vCPUs, summing to 29 min.", "BoltzTraP2, band interpolation and Boltzmann transport (18 atoms, 9 bands, 433 irreducible k-points): 12 s on 4 vCPUs (AMD EPYC).", "BoltzTraP2, band interpolation and search for valleys (18 atoms, 9 bands, 433 irreducible k-points): 9 s on 4 vCPUs (AMD EPYC).", "Together these used 13 vCPU-hours."]}}